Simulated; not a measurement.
{"formula": "Yb(OH)2Cl", "space_group": "Pnma", "property": "electric field gradients and quadrupole couplings", "method": {"name": "r²SCAN+rVV10", "program": "dft", "known_error": "In our tests on 74 crystals, none a known magnet or with a U, 83 quadrupole couplings lay typically 10% from the measured ones, but small ones can be far off, and in four salts with nearly degenerate d orbitals Fe's Mössbauer splittings were mostly 1.6 to 3 times too large."}, "notes": ["The gradients are for atoms at rest. Vzz is the tensor's principal value of largest size. A coupling is the size of eQVzz/h, for the isotope's tabulated quadrupole moment Q (Stone, IAEA, INDC(NDS)-0833, 2021). A site's number counts its element's sites in the structure's order.", "Spin–orbit coupling is left out, which can move the gradients at and beside Yb. In our tests it moved some heavy elements' by next to nothing, and Bi's in Bi₂Se₃ by over half.", "The gradients are those of the magnetic state, whose order, uneven filling of the orbitals or slight distortion can give a site a gradient or an asymmetry that the structure's symmetry forbids. Where it makes a site's atoms differ, the largest is given. An NQR line leaves out the hyperfine field of that order, which would split it.", "Our tests had no ²H. Where water or a CH₃, NH₃ or NH₄ group turns, a measured coupling is an average, and can be far smaller.", "The remaining notes are on the crystal's structure and ground state.", "r²SCAN binds trivalent Yb too weakly, by about 0.6 eV for each Yb atom beyond its usual error, and divalent YbCl₂ by 0.4, in our tests against measurement. It also puts Yb's filled 4f levels too high, which narrows the gap of a compound of divalent Yb or closes it.", "Beside the open 4f shell of trivalent Ce, Eu or Yb, the gap in r²SCAN+rVV10 usually opens at the 4f levels, and was 4 to 8 times too narrow in our tests on five oxides.", "r²SCAN+rVV10 can choose the wrong magnetic order, or give one to a crystal that really has none."], "caution": "The crystal's structure or ground state is in some doubt; see the notes after the results.", "values": {"sites": {"Yb": {"Vzz_1e21_V_per_m2": null}, "O1": {"Vzz_1e21_V_per_m2": 11.2, "asymmetry": 0.0, "isotope": "17O", "quadrupole_coupling_size_MHz": 6.94, "highest_NQR_line_MHz": 2.08}, "O2": {"Vzz_1e21_V_per_m2": 10.9, "asymmetry": 0.11, "isotope": "17O", "quadrupole_coupling_size_MHz": 6.73, "highest_NQR_line_MHz": 2.01}, "H1": {"Vzz_1e21_V_per_m2": 4.06, "asymmetry": 0.0, "isotope": "2H", "quadrupole_coupling_size_MHz": 0.28, "highest_NQR_line_MHz": 0.211}, "H2": {"Vzz_1e21_V_per_m2": 4.09, "asymmetry": 0.01, "isotope": "2H", "quadrupole_coupling_size_MHz": 0.282, "highest_NQR_line_MHz": 0.213}, "Cl": {"Vzz_1e21_V_per_m2": -5.03, "asymmetry": 0.48, "Vzz_axis": "at 88° to the line to its nearest atom, an H", "isotope": "35Cl", "quadrupole_coupling_size_MHz": 9.94, "highest_NQR_line_MHz": 5.16}}}, "structure": {"cell": {"a": 12.559, "b": 3.53, "c": 6.111}, "sites": [["Yb", "4c", 0.0546, 0.25, 0.2485], ["O", "4c", 0.0453, 0.25, 0.6322], ["O", "4c", 0.4185, 0.25, 0.4986], ["H", "4c", 0.1165, 0.25, 0.6937], ["H", "4c", 0.3453, 0.25, 0.4484], ["Cl", "4c", 0.2869, 0.25, 0.8946]], "relaxed_in": "r²SCAN+rVV10", "starting_structure": "a measured one from the Crystallography Open Database"}, "ground_state": {"method": "r²SCAN+rVV10", "program": "dft", "energy_above_hull_meV_per_atom": 0, "magnetic_order": "antiferromagnetic", "kind_of_order_is_decided_in_this_method": false}, "notes_on_the_results": {"notes": ["In 10²¹ V/m², Vzz comes out as +14.5 (asymmetry 0.17) at Yb. That isn't given as a value, since the f shell may be partly filled, and this calculation can't be relied on for which of its orbitals are filled.", "By Löwdin's projections, Cl's p orbital along the axis of Vzz holds 1.88 electrons, and the two across it 1.80 each on average. These counts move charge from anions to cations, so they compare only between sites with like neighbours, and to about 0.03 electron. In our tests an imbalance of under 0.2 electron followed the gradient poorly.", "The remaining notes are on the crystal's structure and ground state.", "The magnetic order is undecided, since the lowest states are too close to rank with confidence.", "The gap depends on the order: in r²SCAN+rVV10 and on the same k-points, another state, with a net moment of 0.5 μB per formula unit, has a gap that is 0.07 eV narrower."]}, "run_times": {"this_property": ["r²SCAN+rVV10 single point with electric field gradients (24 atoms, 162 k-points, spin-polarised): 82 s on 16 vCPUs (AMD EPYC).", "r²SCAN+rVV10 single point (24 atoms, 162 k-points, spin-polarised): 96 s on 16 vCPUs (AMD EPYC).", "Together these used 47 vCPU-minutes."]}}